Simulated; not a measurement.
{"reaction": "IrI3 → IrI2 + I", "what": "Loss of I from iridium triiodide as a radical, in the gas", "about": "Each species is calculated as one uncharged molecule in vacuum, in its lowest form found, whatever its form in a real solid, liquid or vapour. Molecules are chosen to fill series, and some have never been made.", "series": ["Loss of I from MI3 as a radical, in the gas", "Loss of X from IrX3 as a radical, in the gas", "Loss of I from IrIₙ as a radical, in the gas"], "method": {"program": "The DFT code, in Gaussian basis sets, with all electrons and scalar relativity (X2C).", "structures": "Shapes, conformers and spins were searched with the learned potential OrbMol-v2. The lowest few of each spin were then relaxed in PBE0-D3(BJ), which also gave the harmonic vibrations. That used x2c-TZVPPall on C and H, and the energies' basis on other atoms.", "energies": "Single points on those structures, each with a search for lower electronic states, in x2c-TZVPPall (quadruple zeta from K on) with added diffuse functions, and with no counterpoise correction. Open shells are unrestricted, and so is a singlet where that lowers it. Each species has the spin that is lowest in ωB97M-V, which is the main method. ωB97M(2) is a double hybrid. Its second-order term can fail badly for a partly filled d shell, above all in the first row.", "CCSD(T)": "On restricted Hartree–Fock orbitals, in x2c-TZVPPall, plus MP2's change on going to x2c-QZVPPall with added diffuse functions. Hf to Hg instead have cc-pwCVTZ-PP and cc-pwCVQZ-PP, with core potentials. The valence is correlated, with any shells just under it, and the rest is frozen. It isn't extrapolated to a complete basis. Where CCSD(T)'s reference wasn't Hartree–Fock's lowest determinant, both runs of MP2 kept that reference, by maximum overlap. ", "thermal_terms": "An ideal gas at 1 bar, of rigid rotors with PBE0-D3(BJ)'s unscaled harmonic vibrations. The entropy of modes under about 100 cm⁻¹ is damped by Grimme's formula. Only one conformer counts, so entropies and free energies of floppy molecules are rough. All the methods share these terms, and the spin–orbit shift.", "charges_and_bond_orders": "Intrinsic charges and spin populations come from the DFT code's own form of intrinsic atomic orbitals, and bond orders are Wiberg–Mayer indices in similar orbitals.", "spin_orbit_coupling": "Its shift is that of self-consistent two-component PBE0, in a triple-zeta basis with spin–orbit core potentials on heavy atoms. A light degenerate radical has its first-order lowering instead, and a free F, Cl or Br atom has its hydride's shift plus that lowering (an atom's from the DFT code's built-in PBE atom)."}, "check_against_measurements": "This reaction counts as unchecked, as the check had too few cases like it. On 30 measured transition metals' bond enthalpies (nearly all to F, Cl or methyl, and none of them to Zr or Hf), ωB97M-V is off by a mean of 18 kJ/mol (4.8%), and passes the marks that were set beforehand.", "check_of_the_search": "Of 139 random reactions that were searched again, with 2.5 times the effort and other random starts, 0 of 263 species and 2 of 32 saddles came out over 4 kJ/mol lower. The largest fall in a barrier was 41 kJ/mol (13%). The reaction enthalpies moved by a mean of 0.1 kJ/mol (0.04%). That leaves out 1 whose repeat hadn't ended.", "doubts": ["Some of these results are doubtful; see the notes after them."], "products_less_reactants": {"enthalpy_at_298_K_kJ_per_mol": {"ωB97M-V": 133.3, "PBE0-D3(BJ)": 170.3, "r²SCAN-D4": 180.7, "ωB97M(2)": 178.1, "CCSD(T)": 164.7}, "agreement": "The 5 values agree on its sign. They span 47 kJ/mol, or 35% of ωB97M-V's.", "its_parts_kJ_per_mol": {"ωB97M-V electronic energy": 170.6, "spin–orbit shift": -37.0, "PBE0-D3(BJ) zero-point energy": -1.8, "heating to 298 K": 1.5}, "PBE0-D3(BJ)_entropy_at_298_K_J_per_mol_K": 105, "ωB97M-V_Gibbs_energy_at_1_bar_kJ_per_mol": {"298 K": 102, "500 K": 80, "700 K": 58}, "D3(BJ)_dispersion's_part_of_PBE0's_value_kJ_per_mol": 10.9}, "the_broken_bond_in_PBE0-D3(BJ)": {"ligand": "I", "distances_Å": {"Ir–I": 2.483}, "bond_order": 1.0, "relaxed_force_constant_N_per_m": 224, "ligand's_intrinsic_charge_e": -0.05, "ligand's_Bader_charge_e": -0.02, "electronic_energy_to_part_the_unrelaxed_fragments_kJ_per_mol": 218, "their_relaxation_afterwards_kJ_per_mol": {"the rest": -11, "the ligand": 0}}, "ceilings_on_the_rate": {"method": "A rough ceiling, as no path was searched: the equilibrium constant, times the rate at which the two products would rejoin if every collision of hard spheres 5 Å across did so, and at most kT/h. A barrier to rejoining, a change of spin or the need to line up makes the real rate lower, perhaps by powers of ten. It's the forward rate alone, in the high-pressure limit, so a small molecule at a reactor's pressure can be far slower, and a surface far faster. The rates aren't checked against measurements, and an error of 10 kJ/mol changes one 8-fold at 300 °C. The methods share their entropies, whose error can be tenfold too, and isn't in the spread.", "200 °C": {"log10_of_the_rate_per_s": {"ωB97M-V": 0.4, "PBE0-D3(BJ)": -3.7, "r²SCAN-D4": -4.8, "ωB97M(2)": -4.5, "CCSD(T)": -3.0}, "spread_across_methods_in_powers_of_ten": 5.2, "in_ωB97M-V": {"set_by": "the products' parting", "ΔH_kJ_per_mol": 133, "log10_of_the_prefactor_of_exp(−ΔH/RT)_per_s": 15.1}}, "300 °C": {"log10_of_the_rate_per_s": {"ωB97M-V": 3.0, "PBE0-D3(BJ)": -0.4, "r²SCAN-D4": -1.3, "ωB97M(2)": -1.1, "CCSD(T)": 0.1}, "spread_across_methods_in_powers_of_ten": 4.3, "in_ωB97M-V": {"set_by": "the products' parting", "ΔH_kJ_per_mol": 134, "log10_of_the_prefactor_of_exp(−ΔH/RT)_per_s": 15.2}}, "400 °C": {"log10_of_the_rate_per_s": {"ωB97M-V": 4.8, "PBE0-D3(BJ)": 1.9, "r²SCAN-D4": 1.1, "ωB97M(2)": 1.3, "CCSD(T)": 2.4}, "spread_across_methods_in_powers_of_ten": 3.7, "in_ωB97M-V": {"set_by": "the products' parting", "ΔH_kJ_per_mol": 134, "log10_of_the_prefactor_of_exp(−ΔH/RT)_per_s": 15.2}}}, "species": [{"species": "IrI3", "name": "iridium triiodide", "formula": "I3Ir", "spin": "triplet", "⟨S²⟩_in_ωB97M-V": 2.022, "spins_tried": ["singlet", "triplet", "quintet"], "electronic_energies_of_other_low_spins_over_this_one_kJ_per_mol": {"singlet": {"ωB97M-V": 2.1, "PBE0-D3(BJ)": 7.9, "r²SCAN-D4": 12.7, "ωB97M(2)": -6.5}, "quintet": {"ωB97M-V": 21.4, "PBE0-D3(BJ)": 18.1, "r²SCAN-D4": 13.8, "ωB97M(2)": 30.3}}, "starts_relaxed": {"by the learned potential": 54, "by DFT, until clearly higher": 15}, "in_PBE0-D3(BJ)": {"bonds_to_the_centre": [{"ligand": "I", "count": 3, "distances_Å": {"Ir–I": 2.482}, "bond_order": 0.95, "relaxed_force_constant_N_per_m": 212, "ligand's_intrinsic_charge_e": -0.15}], "angles_degrees": {"I–Ir–I": [106, 149]}, "centre's_charge_e": {"intrinsic": 0.36, "Bader": 0.25}, "centre's_intrinsic_spin_population": 1.27, "dipole_moment_D": 0.39, "highest_filled_level_eV": -6.78, "orbital_gap_eV": 2.33, "zero_point_energy_kJ_per_mol": 4.8, "entropy_at_298_K_J_per_mol_K": 401, "strongest_harmonic_infrared_bands_[cm⁻¹,km/mol]": [[183, 1], [227, 5], [239, 51]], "atoms_Å": "Ir 0.000 0.000 0.000; I 1.340 -0.901 -1.884; I 0.066 2.470 -0.247; I -1.376 -0.438 2.018"}}, {"species": "IrI2", "name": "iridium diiodide", "formula": "I2Ir", "spin": "quartet", "⟨S²⟩_in_ωB97M-V": 3.766, "spins_tried": ["doublet", "quartet"], "electronic_energies_of_other_low_spins_over_this_one_kJ_per_mol": {"broken-symmetry doublet (a mixture of spins, with ⟨S²⟩ = 1.76 in ωB97M-V)": {"ωB97M-V": 54.5, "PBE0-D3(BJ)": 49.4, "r²SCAN-D4": 41.7, "ωB97M(2)": 50.5}}, "starts_relaxed": {"by the learned potential": 18, "by DFT, until clearly higher": 6}, "in_PBE0-D3(BJ)": {"bonds_to_the_centre": [{"ligand": "I", "count": 2, "distances_Å": {"Ir–I": 2.481}, "bond_order": 0.98, "relaxed_force_constant_N_per_m": 221, "ligand's_intrinsic_charge_e": -0.22}], "angles_degrees": {"I–Ir–I": [180]}, "centre's_charge_e": {"intrinsic": 0.44, "Bader": 0.33}, "centre's_intrinsic_spin_population": 2.3, "dipole_moment_D": 0.0, "highest_filled_level_eV": -7.5, "orbital_gap_eV": 3.1, "zero_point_energy_kJ_per_mol": 3.0, "entropy_at_298_K_J_per_mol_K": 325, "strongest_harmonic_infrared_bands_[cm⁻¹,km/mol]": [[250, 47]], "atoms_Å": "Ir 0.000 0.000 0.000; I 2.323 -0.204 0.848; I -2.323 0.203 -0.848"}}, {"species": "I", "name": "iodine atom", "formula": "I", "smiles": "[I]", "spin": "doublet", "⟨S²⟩_in_ωB97M-V": 0.753}], "notes_on_the_results": {"doubts": ["ωB97M-V's reaction energy is 31 kJ/mol below CCSD(T)'s 202 (both electronic), so the main value is unsure.", "The methods disagree on the spin of IrI3: the singlet is lower in ωB97M(2). Every value is for the triplet.", "IrI2 has a degenerate ground state, whose spin–orbit lowering (about 44 kJ/mol to first order) is treated only roughly, and may be missed in part or wholly. Every method shares that error.", "The DFT code warned of IrI3 in CCSD(T) (reference not lowest), so that method's value is less sure."]}, "run_times": ["search over shapes, conformers and spins, with the learned potential OrbMol-v2, 2 runs (3 to 4 atoms): 9 to 19 s each on 4 vCPUs (AMD EPYC).", "PBE0-D3(BJ) relaxations and vibrations, in the DFT code (4 atoms): 7,726 s on 8 vCPUs (AMD EPYC).", "single points in four functionals, with PBE0's charges and bond orders, in the DFT code, 3 runs (4 atoms): 262 to 513 s each on 8 vCPUs (AMD EPYC).", "PBE0-D3(BJ) relaxations and vibrations, in the DFT code, 2 runs (1 to 3 atoms): 6 to 7,912 s each on 4 vCPUs (AMD EPYC).", "single points in four functionals, with PBE0's charges and bond orders, in the DFT code, 3 runs (1 to 3 atoms): 7 to 938 s each on 4 vCPUs (AMD EPYC).", "PBE0 single points without and with spin–orbit coupling, in the DFT code, 3 runs (1 to 4 atoms): 4 to 137 s each on 4 vCPUs (AMD EPYC).", "CCSD(T) in a triple-zeta basis, and MP2 in a quadruple-zeta one, in the DFT code, 3 runs (3 to 4 atoms): 176 to 3,221 s each on 16 vCPUs (AMD EPYC, Intel Xeon).", "CCSD(T) in a triple-zeta basis, and MP2 in a quadruple-zeta one, in the DFT code (1 atoms): 5 s on 4 vCPUs (AMD EPYC).", "PBE0-D3(BJ) single points of the two unrelaxed fragments, in the DFT code (3 atoms): 79 s on 4 vCPUs (AMD EPYC)."]}